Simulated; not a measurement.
{"formula": "TbCo2Ge2", "space_group": "I4/mmm", "property": "electron–phonon coupling and superconductivity", "method": {"name": "An attempt at harmonic phonons and their coupling to the electrons by linear response in r²SCAN, without spin–orbit coupling, and then at the isotropic Eliashberg equations, with an assumed μ* of 0.13, the conventional value (arXiv:cond-mat/9604124), which we take at the phonons' root mean square energy", "program": "our DFT code", "known_error": "In our tests on 39 superconductors it gave 0.3 to 5.5 times the measured transition temperature, and typically 1.3 times, on 20 its λ was typically 1.5 times the value inferred from experiment, and a few metals that hardly superconduct, or don't, got transitions of up to 12 K, but no crystal in those tests has 4f moments."}, "notes": ["The 4f moments of Tb, which would break the pairs and could remove any transition, are left out.", "The remaining notes are on the crystal's structure and ground state.", "Tb is calculated as trivalent, with its 4f electrons held in the core, so their moment and levels are left out. Its PAW file is pslibrary's, regenerated with an added f projector that was set by agreement with VASP.", "r²SCAN can give a metal moments that are too large, or that the real one lacks, and can choose the wrong order."], "caution": "Some of these results are doubtful; see the notes after them.", "structure": {"cell": {"a": 4.008, "c": 9.843}, "sites": [["Tb", "2a", 0, 0, 0], ["Co", "4d", 0, 0.5, 0.25], ["Ge", "4e", 0, 0, 0.3693]], "relaxed_in": "r²SCAN", "starting_structure": "a measured one from the Crystallography Open Database"}, "values": {"electron_phonon_coupling_lambda": null, "superconducting_temperature_without_4f_moments_K": null}, "ground_state": {"method": "r²SCAN", "program": "our DFT code", "energy_above_hull_meV_per_atom": 0, "magnetic_order_without_4f_moments": "antiferromagnetic"}, "notes_on_the_results": {"notes": ["No value is given. The ground state has moments, which a run in PBEsol didn't keep, and this calculation is of the crystal without them.", "The run's numbers follow all the same. They may be far off.", "Our DFT code relaxed the crystal again in r²SCAN, where its volume is 1.7% smaller and its cell's proportions change by 5%. Linear response gave its harmonic phonons and their coupling to the electrons, on a mesh that stands for a supercell 11 Å wide. The electrons' smearing of 0.4 eV, with which the phonons were calculated, can hide a weak charge-density wave. For the sums over the Fermi surface, the phonons and their coupling were interpolated onto a much denser mesh.", "Coupling: λ = 0.19, with 0.46 states per eV per atom at r²SCAN's Fermi level. The density of states is averaged over much less than 0.1 eV, and a mean over that range differs from it. The phonons that couple have a logarithmic mean of 17.2 meV and a root mean square of 21.1 meV, so λ⟨ω²⟩ = 83 meV². That product goes inversely as the mass of the atoms that move, so it weighs light atoms most, and compares the strength of scattering only between crystals of like masses. The highest phonon is 38.0 meV.", "Phonons under 17.0 meV give half of λ. By wavevector, the 44% of the zone that couples most strongly gives half. The three lowest of the 15 branches give 32%. By the atoms that move, Tb gives 0.06, Co gives 0.06 and Ge gives 0.07.", "Transition: the isotropic Eliashberg equations give none down to 0.1 K with an assumed repulsion of μ* = 0.13, or even 0.10.", "The coupling makes the electrons 1 + λ = 1.19 times as heavy, and with that their heat capacity over the temperature is γ = 6.49 mJ/(mol K²) per formula unit. The bands alone give a plasma energy of E = 4.0 eV and a Fermi speed of v = 0.45 × 10⁶ m/s, in the mean over directions. With no isotropic transition, no gap, penetration depth or coherence length is given.", "With an eighth of the points on the mesh for the Fermi surface, λ comes out within 1%. The full mesh's density of states is within 3% of the converged one. The phonons' own mesh wasn't refined. At q = (0.5, 0, 0.5) in the reciprocal axes of the cell that is given, where a distortion would double the primitive cell, the phonons are merely interpolated, so an instability there could be missed.", "The remaining notes are on the crystal's structure and ground state.", "In its magnetic order, a distortion strains the crystal by up to 1.1%, which is averaged out in the structure that is given."]}, "run_times": {"this_property": ["Our DFT code, r²SCAN single point, 2 runs (5 atoms): 4 s (128 k-points) and 6 s (1,125 k-points) on 4 vCPUs (AMD EPYC).", "Our DFT code, r²SCAN relaxation (5 atoms, 512 k-points, 6 steps): 9 s on 4 vCPUs (AMD EPYC).", "Our DFT code, r²SCAN DFPT electron–phonon coupling with its ground state, Boltzmann resistivity and Eliashberg equations (5 atoms, 432 k-points, 16-point q-mesh, 8,192-point fine k- and q-mesh): 35 min on 16 vCPUs (AMD EPYC).", "Together these used 9.3 vCPU-hours."]}}